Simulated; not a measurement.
{"material": "amorphous Ga₂₁Se₇₉", "family": "infrared chalcogenide glasses", "design": {"base": "Se", "second": "Ga", "second_percent": 21, "third": null, "third_percent": 0, "fourth": null, "fourth_percent": 0}, "nominal_atomic_percent": {"Ga": 21.0, "Se": 79.0}, "method": "One cell of this glass, which learned potentials quenched from the melt and DFT then relaxed. One cell's values scatter about the glass's. The melts were cooled under a load, which was chosen to bring six trial glasses near their measured densities. So fast a quench leaves more disorder than a real glass has, and the composition may really crystallise or unmix. VASP then calculated the cells in r²SCAN+rVV10 at one k-point, without spin. A cell counts as relaxed if no force is over 0.15 eV/Å. A learned potential proposes how the ions follow a strain or a field, and directions in which it slides are pinned. That can leave one cell's modulus a fifth too high. The moduli are Voigt's averages, an upper bound. Neighbours are counted within 0.4 Å of the sum of their covalent radii but not across four-membered rings, and their means are over the atoms. The mean bond length averages each kind of bond's median. The formation energy is from the elements' crystals and molecules, whose runs had their own cutoff and k-meshes, with no correction. The electrons' responses are plain r²SCAN's. The spectrum is of independent electrons on a finer mesh, with the empty bands raised by HSE06's shift. Tauc's line is fitted where α is 100,000 to 400,000 per cm. The index is at 1550 nm, from that spectrum alone. The index leaves out the defects' absorption, below the Tauc gap or under 0.25 eV in r²SCAN. A nearly gapless cell's index can be a fifth from the others'.", "check_against_measurements": {"summary": "Against measurements on chalcogenide films and glasses, this method's mean error, and its root-mean-square error in a change, were: density 3% low and 4% (32 cases, and 1 with no value); Young's modulus 14% low and 20% (32 cases); index 7% high and 11% (18 cases); dielectric constant κ 4% high and 24% (8 cases, and 2 with no value); Tauc gap 22% low and 29% (27 cases). Over amorphous materials of all sorts, they were 1% high and 2% for 50 bond lengths, and 1% high and 13% for 53 coordination numbers. Between like materials the Tauc gap did no better than predicting no change. There were too few cases to judge dielectric constant κ. No formation energy or thermal conductivity was compared.", "properties": {"density": {"bar": "met", "least_change_taken_as_resolved": "10%"}, "Young's modulus": {"bar": "missed, with an error in a change of 20%, against a bar of 13% and 44% for predicting no change", "least_change_taken_as_resolved": "22%"}, "refractive index": {"bar": "missed, with an error in a change of 11%, against a bar of 3.5% and 22% for predicting no change", "least_change_taken_as_resolved": "13%"}, "mean bond length": {"bar": "missed, with an error in a change of 2.7% among films, against a bar of 2% and 22% for predicting no change", "least_change_taken_as_resolved": "4%"}, "mean coordination number": {"bar": "missed, with an error in a change of 13% (15% among films), against a bar of 10% and 69% for predicting no change", "least_change_taken_as_resolved": "17%"}}, "failed": {"Tauc gap, between like materials": "an error in a change of 29%, against a bar of 9% and 24% for predicting no change"}}, "atoms_in_the_cell": {"Ga": 20, "Se": 77}, "density_g_per_cm3": 4.513, "youngs_modulus_gpa": 21.286, "mean_coordination": 2.557, "mean_bond_length_angstrom": 2.407, "formation_energy_ev_per_atom": -0.247, "bulk_modulus_gpa": 16.706, "shear_modulus_gpa": 8.265, "failures": [], "structure_from_the_learned_potential": {"cubic_cell_side_angstrom": 13.911, "positions_angstrom": {"Ga": [[4.085, 3.572, 12.776], [0.577, 5.297, 3.631], [5.895, 12.838, 11.408], [13.13, 7.321, 13.606], [0.458, 7.847, 6.188], [13.044, 2.993, 8.78], [2.001, 5.338, 8.398], [8.734, 13.443, 10.333], [3.519, 8.174, 8.324], [1.012, 8.869, 2.668], [10.576, 9.691, 13.622], [2.18, 5.791, 0.895], [7.371, 8.621, 13.49], [2.398, 2.215, 9.874], [5.012, 4.827, 9.277], [1.841, 9.574, 13.183], [7.505, 5.061, 11.941], [9.998, 5.546, 0.545], [6.964, 7.699, 9.184], [8.456, 12.544, 13.799]], "Se": [[6.781, 5.65, 7.985], [10.453, 12.877, 5.699], [9.278, 4.747, 10.342], [1.472, 7.156, 12.862], [13.772, 8.537, 8.437], [9.359, 7.896, 0.808], [1.896, 1.07, 0.769], [1.811, 9.784, 8.831], [10.197, 7.482, 7.456], [11.87, 5.343, 12.907], [0.629, 9.798, 4.817], [8.693, 3.759, 5.135], [13.349, 12.607, 3.853], [1.986, 3.592, 11.737], [11.918, 2.785, 6.622], [3.488, 3.406, 8.028], [6.474, 7.261, 11.648], [7.991, 4.383, 0.231], [12.953, 6.203, 5.23], [11.176, 1.842, 3.477], [3.453, 10.337, 11.548], [5.873, 3.413, 11.114], [11.616, 11.666, 8.915], [3.282, 12.627, 8.964], [13.897, 10.56, 11.963], [0.968, 13.051, 13.728], [9.937, 3.99, 7.085], [8.398, 13.67, 3.221], [1.114, 3.571, 5.293], [5.65, 7.94, 4.701], [0.649, 1.152, 8.677], [6.384, 7.325, 2.654], [5.611, 9.023, 1.131], [10.513, 6.534, 11.085], [10.964, 9.432, 6.315], [10.712, 13.214, 0.18], [4.45, 5.195, 0.48], [9.168, 5.731, 3.941], [12.752, 8.244, 1.811], [7.034, 11.987, 9.542], [2.44, 1.886, 4.406], [5.24, 1.577, 2.239], [5.553, 9.339, 8.18], [9.258, 8.519, 9.329], [2.666, 6.766, 6.525], [13.723, 5.202, 9.239], [4.17, 0.446, 10.24], [2.726, 12.011, 5.543], [0.324, 4.346, 1.437], [7.274, 0.846, 6.004], [0.653, 13.267, 5.741], [6.962, 12.535, 1.768], [7.563, 0.404, 12.403], [2.291, 10.418, 1.413], [8.497, 10.111, 3.62], [10.932, 12.62, 10.952], [10.531, 8.913, 4.133], [8.286, 12.705, 6.597], [4.106, 3.25, 3.306], [9.011, 1.562, 9.093], [4.79, 11.581, 13.087], [3.421, 6.478, 10.097], [13.01, 0.677, 2.586], [6.871, 1.684, 8.166], [2.401, 6.88, 3.052], [12.17, 8.951, 11.942], [13.105, 1.883, 12.236], [0.389, 13.869, 11.55], [7.139, 9.789, 5.421], [4.167, 1.25, 0.063], [11.511, 2.347, 10.636], [11.007, 5.115, 2.656], [8.568, 10.498, 12.47], [9.263, 1.71, 2.127], [11.465, 11.238, 1.261], [4.061, 13.399, 6.799], [11.737, 13.579, 7.515]]}}, "structure_relaxed_by_dft": {"cubic_cell_side_angstrom": 14.011, "positions_angstrom": {"Ga": [[4.062, 3.562, 12.836], [0.704, 5.304, 3.608], [5.922, 12.932, 11.527], [13.188, 7.437, 13.753], [0.587, 7.765, 6.141], [13.234, 2.941, 8.793], [2.117, 5.309, 8.403], [8.774, 13.578, 10.522], [3.579, 8.182, 8.354], [0.984, 8.911, 2.678], [10.629, 9.812, 13.682], [2.156, 5.829, 0.864], [7.46, 8.739, 13.597], [2.533, 2.204, 9.882], [5.117, 4.923, 9.414], [1.889, 9.59, 13.253], [7.529, 5.242, 12.104], [10.04, 5.68, 0.666], [7.033, 7.886, 9.292], [8.536, 12.713, 13.957]], "Se": [[6.866, 5.797, 8.117], [10.353, 13.186, 5.626], [9.298, 4.852, 10.531], [1.422, 7.193, 12.952], [13.875, 8.462, 8.379], [9.431, 8.036, 0.835], [1.875, 0.877, 0.677], [1.753, 9.713, 8.882], [10.388, 7.548, 7.797], [11.965, 5.352, 13.192], [0.69, 9.776, 4.873], [8.761, 3.586, 5.216], [13.347, 12.618, 3.875], [1.986, 3.566, 11.737], [12.018, 2.559, 6.695], [3.686, 3.401, 8.105], [6.453, 7.43, 11.799], [8.0, 4.567, 0.308], [13.189, 6.053, 5.273], [11.608, 1.974, 3.082], [3.613, 10.265, 11.683], [5.944, 3.526, 11.264], [11.016, 11.648, 8.809], [3.273, 12.646, 9.021], [0.027, 10.523, 11.934], [1.06, 12.945, 13.682], [10.15, 3.95, 7.055], [8.144, 0.522, 3.116], [1.204, 3.509, 5.291], [6.129, 8.163, 4.878], [0.749, 1.126, 8.744], [6.386, 7.468, 2.676], [5.866, 9.348, 1.313], [10.763, 6.449, 11.294], [11.283, 9.184, 6.36], [10.831, 13.312, 0.039], [4.409, 5.153, 0.499], [9.029, 5.646, 4.095], [12.811, 8.301, 1.882], [7.067, 12.162, 9.641], [2.591, 1.798, 4.525], [5.239, 1.648, 2.026], [5.551, 9.447, 8.225], [9.294, 8.762, 9.491], [2.807, 6.734, 6.527], [13.873, 5.197, 9.119], [3.791, 0.158, 10.72], [2.626, 12.141, 5.734], [0.348, 4.345, 1.445], [7.227, 1.072, 6.301], [0.474, 13.32, 5.791], [7.19, 12.658, 1.92], [7.55, 0.435, 12.558], [2.253, 10.489, 1.395], [8.843, 10.452, 3.579], [10.939, 12.556, 11.021], [10.282, 8.738, 4.293], [8.212, 12.959, 6.551], [3.853, 3.206, 3.021], [9.24, 1.538, 9.248], [4.873, 11.547, 13.213], [3.424, 6.508, 10.157], [13.247, 0.475, 2.407], [7.036, 1.867, 8.514], [2.454, 6.947, 3.004], [12.226, 8.977, 12.002], [13.252, 1.789, 12.392], [0.002, 13.746, 11.628], [7.044, 10.355, 5.064], [4.15, 1.207, 13.903], [11.738, 2.417, 10.782], [10.964, 5.281, 2.853], [8.594, 10.648, 12.598], [9.559, 1.898, 1.868], [11.665, 11.354, 1.114], [3.945, 13.641, 6.925], [11.693, 13.555, 7.541]]}}, "run_times": ["melt and quench on a learned NEP in LAMMPS, and an anneal on PET-MAD-S 1.6, 6 runs (97 to 104 atoms): 869 to 1,240 s each on 4 vCPUs (AMD EPYC, Intel Xeon).", "r²SCAN+rVV10 relaxation in VASP, 6 runs (97 to 104 atoms): 613 to 1,296 s each on 16 vCPUs (AMD EPYC, Intel Xeon).", "a step, with no result, 4 runs: 114 to 194 s each on 16 vCPUs (AMD EPYC, Intel Xeon).", "r²SCAN+rVV10 elastic constants in VASP, 6 runs (97 to 104 atoms): 1,122 to 1,575 s each on 16 vCPUs (AMD EPYC, Intel Xeon).", "HSE06 levels in VASP, 4 runs (97 to 104 atoms): 161 to 1,620 s each on 16 vCPUs (AMD EPYC, Intel Xeon).", "r²SCAN optical spectrum in VASP, 4 runs (97 to 104 atoms): 663 to 1,254 s each on 16 vCPUs (AMD EPYC, Intel Xeon)."]}